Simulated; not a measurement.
{"formula": "Tl2CuAsO4", "space_group": "P2_1", "property": "infrared spectrum", "method": {"name": "r²SCAN, from the harmonic vibrations at Γ and the Born charges", "program": "dft", "known_error": "In our tests of r²SCAN on 200 measured infrared and Raman lines of 41 crystals, half of the frequencies were within 1.6% and nine in ten within 7%, soft ones worst, but no intensity was compared with a measurement."}, "notes": ["By symmetry, the optical modes are 23A + 22B, seen in both Raman and infrared spectra.", "Only a few kinds of bond are examined in naming a mode's motion, so it may also stretch others.", "The lines are at their harmonic, transverse frequencies. Stability away from Γ wasn't calculated. Intensities are areas, averaged over directions and for a mole of the formula as it's written. A relative one has the largest as 100. Brackets give the direction of the field that is absorbed. Only the main shares of the kinetic energy are given.", "The values leave out spin–orbit coupling.", "The remaining notes are on the crystal's structure and ground state.", "r²SCAN binds monovalent Cu in oxides too weakly against divalent Cu and the metal, by about 0.1 eV for each Cu atom in our test against measurement. So it makes Cu₂O unstable against CuO and Cu, though the real one is stable.", "r²SCAN puts Cu's and Ag's filled d levels too high, so such a compound's gap is typically 0.8 to 1.5 eV too narrow, and can close.", "With spin–orbit coupling a gap in r²SCAN is usually too narrow, so it needn't be nearer the real one than the gap without."], "caution": "The crystal's structure or ground state is in some doubt; see the notes after the results.", "values": {"infrared_active_lines": 45, "strongest_line_cm-1": 786, "its_intensity_km_per_mol": 593, "total_intensity_km_per_mol": 3708, "highest_polar_longitudinal_frequency_cm-1": 842, "lines": [{"frequency_cm-1": 30, "symmetry": "A (∥ b)", "relative_intensity": 1, "raman_active": true, "kinetic_energy": "Tl 83%"}, {"frequency_cm-1": 34, "symmetry": "A (∥ b)", "relative_intensity": 1, "raman_active": true, "kinetic_energy": "Tl 83%"}, {"frequency_cm-1": 34, "symmetry": "B (⊥ b)", "relative_intensity": 0, "raman_active": true, "kinetic_energy": "Tl 83%"}, {"frequency_cm-1": 41, "symmetry": "A (∥ b)", "relative_intensity": 1, "raman_active": true, "kinetic_energy": "Tl 76%, Cu 15%"}, {"frequency_cm-1": 42, "symmetry": "B (⊥ b)", "relative_intensity": 0, "raman_active": true, "kinetic_energy": "Tl 89%"}, {"frequency_cm-1": 44, "symmetry": "B (⊥ b)", "relative_intensity": 0, "raman_active": true, "kinetic_energy": "Tl 95%"}, {"frequency_cm-1": 47, "symmetry": "A (∥ b)", "relative_intensity": 0, "raman_active": true, "kinetic_energy": "Tl 44%, Cu 26%, O 23%"}, {"frequency_cm-1": 54, "symmetry": "A (∥ b)", "relative_intensity": 6, "raman_active": true, "kinetic_energy": "Tl 58%, O 20%"}, {"frequency_cm-1": 59, "symmetry": "B (⊥ b)", "relative_intensity": 0, "raman_active": true, "kinetic_energy": "Tl 93%"}, {"frequency_cm-1": 69, "symmetry": "A (∥ b)", "relative_intensity": 3, "raman_active": true, "kinetic_energy": "Cu 45%, Tl 36%"}, {"frequency_cm-1": 71, "symmetry": "A (∥ b)", "relative_intensity": 0, "raman_active": true, "kinetic_energy": "Tl 86%"}, {"frequency_cm-1": 72, "symmetry": "B (⊥ b)", "relative_intensity": 10, "raman_active": true, "kinetic_energy": "Tl 41%, Cu 33%, O 15%"}, {"frequency_cm-1": 77, "symmetry": "B (⊥ b)", "relative_intensity": 4, "raman_active": true, "kinetic_energy": "Cu 39%, Tl 21%, O 20%"}, {"frequency_cm-1": 80, "symmetry": "A (∥ b)", "relative_intensity": 6, "raman_active": true, "kinetic_energy": "Tl 37%, O 30%, As 19%"}, {"frequency_cm-1": 83, "symmetry": "B (⊥ b)", "relative_intensity": 9, "raman_active": true, "kinetic_energy": "As 27%, O 27%, Tl 26%"}, {"frequency_cm-1": 97, "symmetry": "A (∥ b)", "relative_intensity": 0, "raman_active": true, "kinetic_energy": "O 32%, As 31%, Tl 23%"}, {"frequency_cm-1": 105, "symmetry": "B (⊥ b)", "relative_intensity": 0, "raman_active": true, "kinetic_energy": "Cu 46%, O 39%"}, {"frequency_cm-1": 114, "symmetry": "B (⊥ b)", "relative_intensity": 1, "raman_active": true, "kinetic_energy": "Cu 43%, O 41%"}, {"frequency_cm-1": 136, "symmetry": "A (∥ b)", "relative_intensity": 0, "raman_active": true, "kinetic_energy": "O 49%, Cu 32%, As 16%"}, {"frequency_cm-1": 136, "symmetry": "B (⊥ b)", "relative_intensity": 12, "raman_active": true, "kinetic_energy": "O 60%, As 22%"}, {"frequency_cm-1": 153, "symmetry": "A (∥ b)", "relative_intensity": 3, "raman_active": true, "kinetic_energy": "O 66%, Cu 22%"}, {"frequency_cm-1": 169, "symmetry": "A (∥ b)", "relative_intensity": 7, "raman_active": true, "kinetic_energy": "O 48%, Cu 44%"}, {"frequency_cm-1": 179, "symmetry": "B (⊥ b)", "relative_intensity": 5, "raman_active": true, "kinetic_energy": "O 73%, Cu 16%"}, {"frequency_cm-1": 217, "symmetry": "A (∥ b)", "relative_intensity": 1, "raman_active": true, "kinetic_energy": "O 64%, As 27%"}, {"frequency_cm-1": 226, "symmetry": "B (⊥ b)", "relative_intensity": 1, "raman_active": true, "kinetic_energy": "O 93%"}, {"frequency_cm-1": 260, "symmetry": "A (∥ b)", "relative_intensity": 2, "raman_active": true, "kinetic_energy": "O 74%"}, {"frequency_cm-1": 283, "symmetry": "B (⊥ b)", "relative_intensity": 2, "raman_active": true, "kinetic_energy": "O 51%, As 25%, Cu 24%"}, {"frequency_cm-1": 310, "symmetry": "A (∥ b)", "relative_intensity": 25, "raman_active": true, "kinetic_energy": "O 81%, As 17%"}, {"frequency_cm-1": 321, "symmetry": "B (⊥ b)", "relative_intensity": 9, "raman_active": true, "kinetic_energy": "O 80%, As 19%"}, {"frequency_cm-1": 339, "symmetry": "B (⊥ b)", "relative_intensity": 28, "raman_active": true, "kinetic_energy": "O 82%"}, {"frequency_cm-1": 343, "symmetry": "A (∥ b)", "relative_intensity": 23, "raman_active": true, "kinetic_energy": "O 84%"}, {"frequency_cm-1": 353, "symmetry": "A (∥ b)", "relative_intensity": 9, "raman_active": true, "kinetic_energy": "O 76%, As 23%"}, {"frequency_cm-1": 359, "symmetry": "B (⊥ b)", "relative_intensity": 47, "raman_active": true, "kinetic_energy": "O 79%, As 20%"}, {"frequency_cm-1": 483, "symmetry": "B (⊥ b)", "relative_intensity": 23, "raman_active": true, "kinetic_energy": "O 88%"}, {"frequency_cm-1": 511, "symmetry": "A (∥ b)", "relative_intensity": 0, "raman_active": true, "kinetic_energy": "O 96%"}, {"frequency_cm-1": 555, "symmetry": "A (∥ b)", "relative_intensity": 17, "raman_active": true, "kinetic_energy": "O 65%, Cu 26%"}, {"frequency_cm-1": 559, "symmetry": "B (⊥ b)", "relative_intensity": 54, "raman_active": true, "kinetic_energy": "O 74%, Cu 23%"}, {"frequency_cm-1": 714, "symmetry": "A (∥ b)", "relative_intensity": 62, "raman_active": true, "kinetic_energy": "O 86%", "motion": "stretches As–O"}, {"frequency_cm-1": 717, "symmetry": "B (⊥ b)", "relative_intensity": 3, "raman_active": true, "kinetic_energy": "O 84%", "motion": "stretches As–O"}, {"frequency_cm-1": 786, "symmetry": "B (⊥ b)", "relative_intensity": 100, "raman_active": true, "kinetic_energy": "O 81%, As 19%", "motion": "stretches As–O"}, {"frequency_cm-1": 790, "symmetry": "B (⊥ b)", "relative_intensity": 71, "raman_active": true, "kinetic_energy": "O 88%", "motion": "stretches As–O"}, {"frequency_cm-1": 793, "symmetry": "A (∥ b)", "relative_intensity": 17, "raman_active": true, "kinetic_energy": "O 95%", "motion": "stretches As–O"}, {"frequency_cm-1": 796, "symmetry": "A (∥ b)", "relative_intensity": 4, "raman_active": true, "kinetic_energy": "O 81%, As 19%", "motion": "stretches As–O"}, {"frequency_cm-1": 810, "symmetry": "B (⊥ b)", "relative_intensity": 56, "raman_active": true, "kinetic_energy": "O 86%", "motion": "stretches As–O"}, {"frequency_cm-1": 832, "symmetry": "A (∥ b)", "relative_intensity": 0, "raman_active": true, "kinetic_energy": "O 79%, As 21%", "motion": "stretches As–O"}]}, "structure": {"cell": {"a": 6.283, "b": 5.243, "c": 8.672, "beta": 98.08}, "sites": [["Tl", "2a", 0.1749, -0.0332, 0.1708], ["Tl", "2a", 0.2778, 0.5, 0.5023], ["Cu", "2a", 0.4001, 0.3792, 0.9934], ["As", "2a", 0.2153, 1.003, 0.7658], ["O", "2a", 0.0415, 0.8876, 0.8799], ["O", "2a", 0.1301, 0.959, 0.5751], ["O", "2a", 0.2384, 0.3286, 0.7997], ["O", "2a", 0.5323, 0.3781, 0.1952]], "relaxed_in": "r²SCAN", "starting_structure": "a calculated one from the Materials Project"}, "ground_state": {"method": "r²SCAN", "program": "dft", "energy_above_hull_meV_per_atom": 29, "magnetic_order": "none"}, "notes_on_the_results": {"notes": ["The Born charges, as means over directions and each element's atoms, are 1.88 for Tl, 0.69 for Cu, 3.52 for As and −2.00 for O. A line's dipole needn't follow from the mean Born charges, since their principal values run from 1.59 to 2.28 for Tl, from 0.17 to 1.38 for Cu and from −2.77 to −1.25 for O.", "The remaining notes are on the crystal's structure and ground state.", "The crystal's relaxation moved far from the starting structure.", "Another structure of this formula, one from the Materials Project in space group P2_1/c, lies 11 meV per atom below the crystal."]}, "run_times": {"this_property": ["r²SCAN DFPT Γ-point phonons, permittivity and Born charges with their ground state (16 atoms, 60 k-points, further k-points of its own for the field's response): 43 s on 16 vCPUs (AMD EPYC).", "r²SCAN DFPT Γ-point phonons with their ground state (16 atoms, 210 k-points): 5.2 min on 16 vCPUs (Intel Xeon).", "Together these used 95 vCPU-minutes."]}}